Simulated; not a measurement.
{"formula": "Ba2Ga7Al", "space_group": "P-4m2", "property": "plasma frequency and Fermi velocity", "method": {"name": "r²SCAN", "program": "The DFT code and BoltzTraP2 26.3.1", "known_error": "In our tests on 28 metals, its plasma frequencies missed the measured ones by 13% in the median and were mostly too high, most of all in the magnets Fe and FeSn, at 1.7 and 2.6 times the measured."}, "notes": ["BoltzTraP2 interpolated the bands from 10875 irreducible k-points. The sums over the Fermi surface are at 300 K, without spin–orbit coupling. The plasma frequency is Drude's, unscreened. All electrons are taken to have one mean free path λ, which isn't calculated. Correlations that make electrons heavier are left out."], "values": {"plasma_frequency_eV": 3.59, "rms_fermi_velocity_1e5_m_per_s": 7.11, "resistivity_times_mean_free_path_1e-16_ohm_m2": 29.6, "lowest_plasma_frequency_eV": 2.35, "highest_plasma_frequency_eV": 4.06, "resistivity_times_mean_free_path_along_best_axis_1e-16_ohm_m2": 24.0, "resistivity_times_mean_free_path_along_worst_axis_1e-16_ohm_m2": 55.7}, "structure": {"cell": {"a": 4.537, "c": 10.867}, "sites": [["Ba", "2g", 0, 0.5, 0.2476], ["Ga", "1a", 0, 0, 0], ["Ga", "1b", 0.5, 0.5, 0], ["Ga", "1c", 0.5, 0.5, 0.5], ["Ga", "2g", 0, 0.5, 0.6307], ["Ga", "2g", 0, 0.5, 0.8712], ["Al", "1d", 0, 0, 0.5]], "relaxed_in": "r²SCAN", "starting_structure": "a calculated one from the Alexandria database"}, "ground_state": {"method": "r²SCAN", "program": "dft", "energy_above_hull_meV_per_atom": 4, "magnetic_order": "none"}, "notes_on_the_results": {"notes": ["The plasma frequency is 4.06 eV in the ab plane and 2.35 along c, with a root mean square of 3.59. On their own k-mesh, these sums have 0.22 states per eV and atom at the Fermi level.", "The resistivity times λ is 24.0 × 10⁻¹⁶ Ω m² in the ab plane and 55.7 along c, with a harmonic mean of 29.6."]}, "run_times": {"this_property": ["r²SCAN single point with band energies (10 atoms, 196 k-points, bands at 42 k-points): 27 s on 4 vCPUs (AMD EPYC).", "r²SCAN single point with band energies, 16 runs (10 atoms, 196 k-points): from 11 s (bands at 105 k-points) to 1.8 min (bands at 2,719 k-points) on 16 vCPUs (AMD EPYC), summing to 13 min.", "BoltzTraP2, band interpolation and Boltzmann transport, 5 runs (10 atoms): from 5 s (6 bands, 42 irreducible k-points) to 22 s (6 bands, 1,507 irreducible k-points) on 4 vCPUs (Intel Xeon), summing to 51 s.", "BoltzTraP2, band interpolation and Boltzmann transport, 2 runs (10 atoms, 6 bands): 3.2 min (4,125 irreducible k-points) and 10 min (10,875 irreducible k-points) on 32 vCPUs (AMD EPYC).", "Together these used 11 vCPU-hours."]}}